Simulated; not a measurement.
{"material": "amorphous Ge₂₇Se₅₀S₂₃", "nominal_atomic_percent": {"Ge": 27.0, "S": 23.0, "Se": 50.0}, "how_its_cells_were_made": "A learned potential (a NEP) cooled 6 melts of about 100 atoms (starting temperature 1200 K) at 0.7 K/ps, under 0.3 GPa, and another, PET-MAD, annealed them. VASP, in r²SCAN+rVV10 without spin, then relaxed each glass's atoms and volume at 0 K. The melts were cooled under a load, which was chosen to bring six trial glasses near their measured densities. So fast a quench leaves more disorder than a real glass has, and the composition may really crystallise or unmix.", "cell": "Number 5 of 6. One cell's values scatter about the glass's.", "atoms_in_the_cell": {"Ge": 27, "S": 23, "Se": 50}, "structure": {"method": "A learned potential's quench, last relaxed in r²SCAN+rVV10 by our DFT code.", "cubic_cell_side_angstrom": 14.535, "positions_angstrom": {"Ge": [[8.67, 5.87, 3.51], [9.74, 14.16, 2.16], [0.78, 0.8, 0.9], [3.21, 14.29, 8.12], [14.07, 5.71, 3.0], [5.16, 9.23, 1.63], [0.07, 13.89, 6.99], [2.5, 3.76, 2.26], [0.53, 9.46, 13.43], [14.18, 6.86, 6.21], [9.36, 1.58, 14.53], [10.75, 11.24, 3.71], [4.63, 2.13, 9.25], [7.61, 10.86, 10.35], [11.24, 13.13, 6.44], [1.71, 6.85, 11.04], [2.32, 9.9, 2.03], [12.77, 1.37, 13.16], [5.6, 4.3, 4.25], [11.23, 8.19, 2.58], [4.22, 10.28, 5.09], [8.22, 4.71, 6.63], [12.69, 0.47, 8.79], [2.36, 8.2, 7.81], [0.43, 13.16, 13.43], [6.93, 4.01, 1.1], [5.56, 11.72, 8.32]], "S": [[3.11, 8.19, 9.92], [14.48, 13.74, 9.23], [2.11, 13.92, 6.2], [5.17, 5.25, 0.42], [0.86, 9.8, 7.35], [6.37, 2.77, 2.87], [9.91, 11.46, 5.8], [10.36, 9.35, 0.89], [11.0, 13.51, 8.65], [9.75, 7.69, 4.16], [5.1, 0.75, 7.49], [14.03, 2.3, 11.51], [9.37, 4.19, 4.78], [0.36, 7.43, 4.16], [12.98, 9.04, 12.66], [12.37, 9.68, 3.79], [2.39, 4.72, 11.26], [0.93, 5.09, 1.38], [10.46, 0.54, 5.49], [13.34, 1.19, 6.75], [13.42, 1.96, 0.67], [4.18, 8.5, 6.49], [9.28, 13.89, 14.52]], "Se": [[13.61, 3.93, 4.48], [12.73, 13.57, 12.7], [2.35, 1.5, 9.47], [2.14, 10.94, 4.16], [9.03, 10.61, 2.16], [5.35, 12.19, 6.02], [7.8, 2.01, 10.95], [3.37, 7.78, 2.19], [13.39, 12.22, 5.9], [7.9, 7.05, 6.94], [5.15, 4.46, 9.1], [3.81, 3.52, 0.28], [1.82, 1.58, 2.85], [12.44, 5.29, 6.02], [4.58, 4.82, 11.38], [6.13, 9.95, 3.69], [1.4, 11.35, 12.27], [13.98, 6.57, 10.35], [12.29, 6.37, 1.55], [9.97, 7.4, 8.01], [8.33, 0.18, 5.41], [1.99, 7.63, 13.26], [1.48, 6.03, 7.47], [6.33, 11.24, 12.33], [7.87, 13.43, 3.41], [13.03, 6.85, 12.48], [3.91, 11.01, 0.68], [3.24, 4.56, 4.36], [7.47, 12.9, 9.12], [3.5, 12.27, 9.36], [13.43, 8.78, 7.38], [7.18, 2.35, 14.0], [8.95, 5.27, 1.23], [6.19, 3.51, 6.4], [6.28, 9.53, 8.9], [1.8, 0.6, 13.28], [11.78, 13.13, 2.75], [9.45, 7.69, 10.29], [0.11, 9.75, 1.21], [5.79, 8.99, 12.69], [6.86, 8.43, 0.16], [10.7, 2.47, 12.82], [12.45, 2.52, 10.0], [6.41, 6.48, 3.89], [5.64, 1.1, 11.1], [9.5, 3.89, 8.46], [10.03, 1.96, 2.22], [8.74, 1.69, 8.78], [9.8, 9.96, 10.7], [0.46, 13.02, 1.28]]}}, "density": {"method": "The volume that VASP's r²SCAN+rVV10 gave after the learned potential's quench.", "known_error": "It was about 4% under the measured density in 32 chalcogenide glasses and films.", "g_per_cm3": 3.59}, "thermal_conductivity": {"method": "Calculated by the harmonic theory of Allen and Feldman, in r²SCAN+rVV10 without spin, by our plane-wave PAW DFT code. That relaxed the cell's atoms again at its volume, to 0.003 eV/Å, and found its force constants by perturbation theory, at 300 eV and Γ. They were interpolated to 4×4×4 wavevectors, with the long-ranged forces of the Born charges. A mode's diffusivity sums its couplings to the others by the heat flux, and we gave that sum's delta function a Gaussian's standard deviation of 0.49 meV, which is four spacings of the lower half of the modes. The modes have Bose–Einstein statistics, and the structure is frozen at every temperature. Anharmonicity, the long free paths of sound waves, any electrons' heat and a film's interfaces are left out.", "known_error": "It usually reads low, and it failed its check on changes. For about 35 chalcogenide glasses and films at room temperature, it gave a median of about 0.75 of the measured value, and 0.6 to 1.15 for eight in ten. Most bulk selenides read about 0.7, as did Ge₂Sb₂Te₅, the best-measured film, while one laboratory's films and two Te-rich glasses mostly read high. It followed the changes among bulk Ge–Ga–Se glasses, but among like tellurides it did worse than assuming none. Other temperatures are unchecked, and many such glasses soften or crystallise below 600 K.", "at_300_k_w_per_m_k": 0.128, "along_x_y_and_z_at_300_k_w_per_m_k": [0.114, 0.121, 0.149], "by_temperature_w_per_m_k": {"100 K": 0.111, "150 K": 0.12, "200 K": 0.124, "250 K": 0.127, "300 K": 0.128, "400 K": 0.129, "500 K": 0.13, "600 K": 0.13}}, "dielectric_response": {"method": "Perturbation theory in r²SCAN+rVV10 by our DFT code, on one shifted k-point, with the ions' part from the harmonic modes at Γ. One soft mode can dominate that part in a cell.", "known_error": "These weren't checked against measurements, and defect levels in a quenched cell's gap can inflate them. In 99 chalcogenide cells the electronic constant was a median 6% above that of a method in VASP, and the static one 9%.", "electronic_dielectric_constant": 5.22, "static_dielectric_constant": 6.6, "mean_born_charges_e": {"Ge": 2.37, "S": -1.2, "Se": -0.73}}, "run_times": ["r²SCAN+rVV10 relaxation, perturbation theory with a field and Allen–Feldman sums in our DFT code (100 atoms): 893 s on 16 vCPUs (AMD EPYC)."]}